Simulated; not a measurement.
{"formula": "Sc2V3O8", "space_group": "P-1", "property": "relaxed structure and formation energy", "method": {"name": "r²SCAN+U (U = 1 eV on V)", "program": "dft", "known_error": "On oxides and halides with a U in our tests, it missed measured formation enthalpies by 0.03 eV per atom and volumes by 1% on average."}, "notes": ["A learned potential took the relaxation's first steps, and DFT finished it. No distortion of lower symmetry was looked for, except any that an order of spins or orbitals brings, so the crystal may be unstable against one.", "The hull is built from a list of measured and predicted phases of these elements, in the same method. Most of those were relaxed by a learned potential and then loosely by DFT, which in a few left the potential's cell as it was.", "The energies of the metals with a U, and of O₂, F₂ and Cl₂, each have a shift that is fitted to measured formation enthalpies.", "A label such as V1 counts that element's sites, in the structure's order.", "The formation energy is relative to hcp Sc (ferromagnetic in r²SCAN+U, unlike the real metal; the moments lower it by about 40 meV per atom), V's fitted energy and O₂'s fitted energy.", "Our list of phases has no other structure of this formula, so none was compared.", "Its gap is called direct or indirect in the zone of the magnetic cell, which is twice as large as the crystal's primitive cell and folds its bands.", "In our tests on oxides, the gap in r²SCAN with a U missed measured ones by 0.5 eV on average, and was about as often too wide as too narrow.", "r²SCAN+U can choose the wrong magnetic order, or give one to a crystal that really has none.", "With a U, an order of the d orbitals can distort a crystal far more than it really does."], "caution": "Some of these results are doubtful; see the notes after them.", "values": {"formation_energy_eV_per_atom": -3.059, "energy_above_hull_meV_per_atom": 9, "band_gap_eV": 1.06, "gap_is_direct": true, "least_direct_gap_eV": 1.06, "density_g_per_cm3": 4.34, "volume_Å3_per_atom": 10.92, "magnetic_order": "antiferromagnetic", "kind_of_order_is_decided_in_this_method": false, "net_moment_μB_per_formula_unit": 0.0, "dimensions_of_bonding": 3, "is_polar": false, "nearest_neighbours_Å": {"V–O": 1.83, "Sc–O": 2.08}, "neighbours": {"Sc": "6 O at 2.08 to 2.21 Å [ScO₆ trigonal prism]", "V1": "6 O (2 at 1.99, 2 at 2.00 and 2 at 2.05 Å) [VO₆ octahedron, angles 84 to 96°]", "V2": "6 O at 1.83 to 2.03 Å [VO₆ octahedron, uneven bonds, angles 80 to 96°]", "O1 and O2": "2 V at 1.99 to 2.00 Å and 2 Sc at 2.08 to 2.21 Å", "O3": "2 V at 1.83 and 1.99 Å and 1 Sc at 2.08 Å", "O4": "3 V (1 at 2.01, 1 at 2.03 and 1 at 2.05 Å) and 1 Sc at 2.13 Å"}, "shortest_distances_of_other_pairs_Å": {"V–V": 2.67, "Sc–V": 3.12, "Sc–Sc": 3.38}, "lowest_mixture_of_other_formulas": [{"formula": "V3O5", "space_group": "P-1", "share_of_atoms": 0.615, "formation_energy_eV_per_atom": -2.519, "structure_is_from": "the Materials Project"}, {"formula": "Sc2O3", "space_group": "Ia-3", "share_of_atoms": 0.385, "formation_energy_eV_per_atom": -3.946, "structure_is_from": "the Materials Project"}], "energy_above_that_mixture_meV_per_atom": 9}, "structure": {"cell": {"a": 4.981, "b": 5.753, "c": 6.01, "alpha": 118.35, "beta": 107.87, "gamma": 90.23}, "sites": [["Sc", "2i", 0.1648, 0.7305, 0.4632], ["V", "1a", 0, 0, 0], ["V", "2i", 0.4979, 0.7361, 0.0088], ["O", "2i", 0.0917, 0.1135, 0.7626], ["O", "2i", 0.0919, 0.6477, 0.7621], ["O", "2i", 0.4139, 0.6191, 0.2195], ["O", "2i", 0.4313, 0.1157, 0.2154]], "relaxed_in": "r²SCAN+U (U = 1 eV on V)", "before_relaxation": {"source": "a calculated one from the Alexandria database", "space_group": "C2/m", "cell": {"a": 10.718, "b": 5.819, "c": 5.063, "beta": 110.68}, "sites": [["Sc", "4i", 0.2697, 0, 0.8353], ["V", "2a", 0, 0, 0], ["V", "4h", 0, 0.2696, 0.5], ["O", "4i", 0.1064, 0, 0.4276], ["O", "4i", 0.3884, 0, 0.5882], ["O", "8j", 0.1203, 0.2342, 0.9056]]}}, "notes_on_the_results": {"notes": ["The crystal's relaxation began in space group C2/m with 13 atoms in the primitive cell, and didn't keep that symmetry.", "The magnetic order is undecided, since an order in a larger cell might lie lower by a rougher run, and the search that included it couldn't be completed.", "Against the structure on which the magnetic orders were first compared, the lowest one's relaxation shifts atoms by up to 0.06 Å.", "Occupations of the d shells' natural orbitals, out of 1 for each spin, with U = 1 eV on V: V1, majority 0.98, 0.94, 0.28, 0.23, 0.15 and minority 0.23, 0.21, 0.11, 0.08 × 2; V2, majority 0.98, 0.61, 0.32, 0.26, 0.21 and minority 0.28, 0.25, 0.15, 0.12, 0.10.", "The electrons with a U may settle in several states, and this is the lowest that a search found in this cell. The orbitals with a U have less symmetry than the starting structure, and the atoms were free to follow."]}, "run_times": {"relaxation_and_ground_state": ["The learned potential PET-OMat, first guess at the structure, which DFT may not use (13 atoms): 14 s on 4 vCPUs (Intel Xeon).", "r²SCAN+U single point, 12 runs (13 atoms): from 13 s (72 k-points, spin-polarised) to 64 s (64 k-points, spin-polarised) on 4 vCPUs, summing to 7.2 min.", "r²SCAN+U single point, 54 runs (spin-polarised): from 7 s (26 atoms, 3×3×3 k-mesh, light settings) to 6.0 min (26 atoms, 72 k-points, light settings) on 16 vCPUs, summing to 46 min.", "r²SCAN+U search for the lowest filling of the orbitals, 3 runs (spin-polarised, light settings): from 35 s (26 atoms, 12 k-points) to 88 s (13 atoms, 3×3×3 k-mesh) on 4 vCPUs (Intel Xeon), summing to 3.2 min.", "r²SCAN+U relaxation, 17 runs (spin-polarised): from 57 s (13 atoms, 288 k-points, 2 steps) to 11 min (26 atoms, 75 k-points, 14 steps) on 16 vCPUs, summing to 87 min.", "r²SCAN+U relaxation (26 atoms, 80 k-points, spin-polarised, 11 steps): 24 min on 32 vCPUs (Intel Xeon).", "r²SCAN+U relaxation, with its SCF unconverged, 2 runs (spin-polarised): 1.8 min (26 atoms, 80 k-points) and 11 min (52 atoms, 72 k-points) on 16 vCPUs (AMD EPYC).", "r²SCAN+U relaxation, unfinished (52 atoms, 72 k-points, spin-polarised): 5.0 h on 32 vCPUs (Intel Xeon).", "r²SCAN+U single point, with its SCF unconverged, 2 runs (52 atoms, 192 k-points, spin-polarised): 18 to 24 min each on 32 vCPUs (AMD EPYC).", "r²SCAN+U single point, out of memory (52 atoms, 192 k-points, spin-polarised): 12 s on 32 vCPUs (AMD EPYC).", "r²SCAN+U single point with band energies, 3 runs (26 atoms, 144 k-points, spin-polarised): from 65 s (bands at 46 k-points) to 1.8 min (bands at 155 k-points) on 16 vCPUs (AMD EPYC), summing to 4.0 min.", "Together these used 236 vCPU-hours."]}}